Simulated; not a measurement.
{"formula": "Y5GaTe4", "space_group": "I4/m", "property": "optical response and colour of a metal", "method": {"name": "r²SCAN+rVV10", "program": "dft", "known_error": "In our tests on 21 metals, its reflectance near 633 nm missed the measured one by 4 percentage points in the median, but by 19 to 28 in copper, TiN and AuAl₂, and in an earlier test by 38 in VN."}, "notes": ["The spectrum is that of independent particles, without local fields or spin–orbit coupling. The free electrons' damping isn't calculated, but taken as 0.1 eV. The transitions between bands are smeared by 0.1 eV, and their lifetimes, which would smooth peaks and dips, are left out.", "A reflectance is a flat surface's at normal incidence, and the colour is that of its mirror reflection in daylight. They and ε are means over polarisations. The film is free-standing and has that mean ε, and the sunlight is AM1.5G. The sphere is far smaller than the wavelength, and a value for a range is a mean over photon energy. The dip is the lowest clear local minimum from 390 to 750 nm, and its place is only rough.", "The lowest plasmon is taken as the first energy at which ε₁ rises through zero with an ε₂ under 2, or under 5 if that zero is sharp. The strongest peak of energy loss can lie far higher. Over 8 eV ε₁ often grazes zero, so the plasmon can be many eV wide, and another zero could have counted. Its energy hasn't been tested against measurement."], "structure": {"cell": {"a": 9.676, "c": 6.088}, "sites": [["Y", "2a", 0, 0, 0], ["Y", "8h", 0.2228, 0.4042, 0], ["Ga", "2b", 0, 0, 0.5], ["Te", "8h", 0.0923, 0.695, 0]], "relaxed_in": "r²SCAN+rVV10", "starting_structure": "a calculated one from the Alexandria database"}, "values": {"unscreened_plasma_energy_of_free_electrons_eV": 3.52, "least_unscreened_plasma_energy_over_polarisations_eV": 3.33, "polarisation_of_plasmon_and_onset": "along c", "lowest_plasmon_eV": 15.67, "interband_onset_eV": null, "reflectance_percent": {"450 nm": 28, "550 nm": 32, "633 nm": 33, "650 nm": 34}, "permittivity_at_633_nm": {"ε1": 3.6, "ε2": 8.4}, "dip_in_reflectance": {"wavelength_nm": 400, "reflectance_percent": 26}, "interband_ε2": {"0.5 eV": 12, "0.75 eV": 5.6, "1 eV": 4.4, "1.25 eV": 8.6, "1.5 eV": 11, "2 eV": 8.2, "3 eV": 5.5, "5 eV": 7.8}, "colour_CIELAB": {"L*": 64, "a*": -1, "b*": 5, "C*": 6}, "sunlight_absorbed_by_an_opaque_piece_percent": 61, "daylight_through_a_10_nm_film_percent": 47, "width_of_hyperbolic_range_eV": 0.0, "absorption_of_a_small_sphere_in_water_um2_per_um3": {"400 to 700 nm": 18, "700 to 1350 nm": 11}, "mean_interband_ε2_from_800_to_2500_nm": 7.5}, "ground_state": {"method": "r²SCAN+rVV10", "program": "dft", "energy_above_hull_meV_per_atom": 7, "magnetic_order": "none"}, "notes_on_the_results": {"notes": ["The free electrons' plasma energy is 3.52 eV (3.3 across c and 3.9 along c). The plasmon is given for light polarised along c, where the crystal conducts best. That polarisation's ε₁ first rises through zero at 1.05 eV, but with an ε₂ of 7.4 that is too damped to count as a plasmon. The lowest zero that is sharp, or has little loss, is the plasmon at 15.67 eV.", "Up to 8 eV, the mean ε₂ of the transitions between bands has local peaks of 11 at 1.5 eV and 8.8 at 5.3 eV. For light polarised along c, the ε₂ of the transitions between bands is already over 1 at 0.3 eV, the lowest energy that is looked at, so no onset is given. A clear window, in which it stays under 1 just above the plasmon, is looked for only where the plasmon lies under 5 eV.", "At 633 nm, depending on the polarisation, it reflects 35% across c and 30% along c, a contrast of 5 points.", "Between 0.5 and 5 eV, a small sphere of it in water absorbs with its most prominent peak at 0.94 eV, where its cross-section for each volume is 19 μm² per μm³ and ε is −3.2 + 5.1i for the polarisation that absorbs most. By 5 eV that cross-section has risen further, to 40. The sphere's plasmon needs ε₁ near −3.5 and a small ε₂.", "From 5.94 eV to 6.26 eV, ε₁ is negative for one polarisation and positive for another. But to count as hyperbolic it has to be larger in size than ε₂ in both, and no such range is 0.05 eV wide. Within that stretch it comes nearest at 6.18 eV, where ε is 0.60 + 8.5i across c and −0.59 + 8.1i along c."]}, "run_times": {"this_property": ["r²SCAN+rVV10 single point with independent-particle optics (10 atoms, 256 k-points, 103 empty bands, k·p interpolation between the k-points): 12 min on 16 vCPUs (Intel Xeon)."]}}